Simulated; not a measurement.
{"formula": "SrPd2Sb2", "space_group": "P4/nmm", "property": "Mössbauer parameters", "of": {"nucleus": "121Sb"}, "method": {"name": "r²SCAN", "program": "dft", "known_error": "In our tests its isomer shifts missed 16 measured ones by 0.5 mm/s on average, and its quadrupole couplings missed 83 measured ones of various elements, three of them Sb's, by 10% in the median."}, "notes": ["The parameters are for atoms at rest. Velocities are for the γ ray of 37.13 keV. The coupling is eQVzz, for the ground level's tabulated quadrupole moment Q of −543 mb (Stone, IAEA, INDC(NDS)-0833, 2021). A site's number counts its element's sites in the structure's order.", "The isomer shift is against InSb, from the density at the nucleus by a straight line that is fitted to the measured shifts of 16 sites. In our tests that line put InSb itself at +0.47 mm/s, and not at zero. How well it ranks similar crystals hasn't been tested.", "Spin–orbit coupling is left out, which can move the gradients at and beside Sb. In our tests it moved some heavy elements' by next to nothing, and Bi's in Bi₂Se₃ by over half."], "values": {"sites": {"Sb1": {"isomer_shift_mm_per_s": -0.88, "quadrupole_coupling_mm_per_s": 8.62, "Vzz_1e21_V_per_m2": -19.7, "asymmetry": 0, "Vzz_axis": "along c"}, "Sb2": {"isomer_shift_mm_per_s": 1.38, "quadrupole_coupling_mm_per_s": -1.36, "Vzz_1e21_V_per_m2": 3.1, "asymmetry": 0, "Vzz_axis": "along c (towards a neighbouring Pd)"}}, "mean_isomer_shift_mm_per_s": 0.25}, "structure": {"origin_choice": 2, "cell": {"a": 4.667, "c": 10.771}, "sites": [["Sr", "2c", 0.25, 0.25, 0.2407], ["Pd", "2a", 0.75, 0.25, 0], ["Pd", "2c", 0.25, 0.25, 0.6279], ["Sb", "2b", 0.75, 0.25, 0.5], ["Sb", "2c", 0.25, 0.25, 0.8735]], "relaxed_in": "r²SCAN", "starting_structure": "a calculated one from the Materials Project"}, "ground_state": {"method": "r²SCAN", "program": "dft", "energy_above_hull_meV_per_atom": 0, "magnetic_order": "none"}, "notes_on_the_results": {"notes": ["By Löwdin's projections, Sb1's valence shell holds 1.63 s and 3.38 p electrons, of which the p orbital along the axis of Vzz holds 1.29 electrons, and the two across it 1.05 each on average; Sb2's valence shell holds 1.51 s and 3.57 p electrons, of which the p orbital along the axis of Vzz holds 1.15 electrons, and the two across it 1.21 each on average. These counts move charge from anions to cations, so they compare only between sites with like neighbours, and to about 0.03 electron. In our tests such counts followed large changes of a gradient, but not always those of about 10%. In a few test crystals an s electron was worth about −19 mm/s of shift, and a p electron +1."]}, "run_times": {"this_property": ["r²SCAN single point with electric field gradients (10 atoms, 1,620 k-points): 14 s on 16 vCPUs (AMD EPYC).", "r²SCAN single point with electric field gradients (10 atoms, 784 k-points): 17 s on 4 vCPUs (AMD EPYC).", "r²SCAN single point (10 atoms, 384 k-points): 25 s on 4 vCPUs (AMD EPYC).", "Together these used 6.5 vCPU-minutes."]}}